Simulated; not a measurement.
{"formula": "Y2ZnAl3", "space_group": "Fmmm", "property": "relaxed structure and formation energy", "method": {"name": "r²SCAN", "program": "dft", "known_error": "On alloys and other crystals with few anions or none in our tests, it missed measured formation enthalpies by 0.05 eV per atom and volumes by 1.5% on average. Its competing phases and elements may have used any of our builds. Put on one zero, their energies agreed within 0.13 meV per atom in nine of ten, but about one magnetic run in fifty ended in another state."}, "notes": ["A learned potential took the relaxation's first steps, and DFT finished it. No distortion of lower symmetry was looked for, except any that an order of spins or orbitals brings, so the crystal may be unstable against one.", "The hull is built from a list of measured and predicted phases of these elements, in the same method. Most of those were relaxed by a learned potential and then loosely by DFT, which in a few left the potential's cell as it was.", "In our tests the cohesive energies of 22 transition metals missed by 0.4 eV per atom on average, and a compound carries its elements' errors in proportion.", "The states at the Fermi level are averaged over about 0.1 eV.", "A label such as Y1 counts that element's sites, in the structure's order.", "The formation energy is relative to hcp Y (ferromagnetic in r²SCAN, unlike the real metal; the moments lower that metal by about 40 meV per Y atom), hcp Zn and fcc Al.", "Our list of phases has no other structure of this formula, so none was compared."], "values": {"formation_energy_eV_per_atom": -0.536, "energy_above_hull_meV_per_atom": 14, "cohesive_energy_eV_per_atom": 3.95, "band_gap_eV": 0.0, "states_at_fermi_level_per_eV_per_atom": 0.44, "unenhanced_sommerfeld_coefficient_mJ_per_K2_per_mol_of_atoms": 1.04, "density_g_per_cm3": 4.3, "volume_Å3_per_atom": 20.85, "magnetic_order": "none", "dimensions_of_bonding": 3, "is_polar": false, "nearest_neighbours_Å": {"Zn–Al": 2.55, "Y–Al": 3.14}, "neighbours": {"Y1": "8 Al at 3.14 Å, 4 Zn at 3.15 Å and 2 Y at 3.60 Å", "Y2": "10 Al (4 at 3.14 and 6 at 3.18 Å), 2 Zn at 3.15 Å and 2 Y at 3.59 and 3.61 Å", "Zn": "3 Al (1 at 2.55 and 2 at 2.56 Å) and 6 Y at 3.15 Å", "Al1": "1 Zn at 2.55 Å, 2 Al at 2.61 Å and 6 Y (4 at 3.14 and 2 at 3.18 Å)", "Al2": "1 Zn at 2.56 Å, 2 Al at 2.61 and 2.62 Å and 6 Y (4 at 3.14 and 2 at 3.18 Å)"}, "lowest_mixture_of_other_formulas": [{"formula": "YAl2", "space_group": "Fd-3m", "share_of_atoms": 0.667, "formation_energy_eV_per_atom": -0.581, "structure_is_from": "the Materials Project"}, {"formula": "Y2Zn3Al", "space_group": "Cm", "share_of_atoms": 0.333, "formation_energy_eV_per_atom": -0.487, "structure_is_by_analogy": true}], "energy_above_that_mixture_meV_per_atom": 14}, "structure": {"cell": {"a": 7.197, "b": 8.962, "c": 15.513}, "sites": [["Y", "8f", 0.25, 0.25, 0.25], ["Y", "8g", 0.2492, 0, 0], ["Zn", "8i", 0, 0, 0.1669], ["Al", "8i", 0, 0, 0.3314], ["Al", "16m", 0, 0.2477, 0.0843]], "relaxed_in": "r²SCAN", "before_relaxation": {"source": "a calculated one from the Alexandria database", "space_group": "Fmmm", "cell": {"a": 7.181, "b": 9.026, "c": 15.562}, "sites": [["Y", "8f", 0.25, 0.25, 0.25], ["Y", "8g", 0.2491, 0, 0], ["Zn", "8i", 0, 0, 0.1665], ["Al", "8i", 0, 0, 0.3319], ["Al", "16m", 0, 0.2482, 0.0842]]}}, "notes_on_the_results": {"notes": ["The relaxed crystal is itself among the listed phases, one from Alexandria.", "No lower state came from starting with parallel or opposed spins."]}, "run_times": {"relaxation_and_ground_state": ["The learned potential PET-MAD, first guess at the structure, which DFT may not use (12 atoms): 9 s on 4 vCPUs (AMD EPYC).", "r²SCAN single point, 7 runs (12 atoms): from 9 s (144 k-points, light settings) to 17 s (144 k-points, spin-polarised, light settings) on 4 vCPUs (AMD EPYC), summing to 96 s.", "r²SCAN single point, 5 runs: from 8 s (12 atoms, 384 k-points) to 18 s (24 atoms, 96 k-points, spin-polarised, light settings) on 16 vCPUs (AMD EPYC), summing to 58 s.", "r²SCAN relaxation, 2 runs (12 atoms, 4 steps): 9 s (189 k-points) and 13 s (384 k-points) on 16 vCPUs (AMD EPYC).", "r²SCAN single point with band energies (12 atoms, 189 k-points, bands at 193 k-points): 12 s on 16 vCPUs (AMD EPYC).", "Together these used 32 vCPU-minutes."]}}